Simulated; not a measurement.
{"formula": "YCo4As2", "space_group": "P4_2/mnm", "property": "relaxed structure and formation energy", "method": {"name": "r²SCAN", "program": "dft", "known_error": "On magnetic metals in our tests, it missed measured formation enthalpies by 0.08 eV per atom and volumes by 2% on average. Its competing phases and elements may have used any of our builds. Put on one zero, their energies agreed within 0.13 meV per atom in nine of ten, but about one magnetic run in fifty ended in another state."}, "notes": ["A learned potential took the relaxation's first steps, and DFT finished it. No distortion of lower symmetry was looked for, except any that an order of spins or orbitals brings, so the crystal may be unstable against one.", "The hull is built from a list of measured and predicted phases of these elements, in the same method. Most of those were relaxed by a learned potential and then loosely by DFT, which in a few left the potential's cell as it was.", "In our tests the cohesive energies of 22 transition metals missed by 0.4 eV per atom on average, and a compound carries its elements' errors in proportion.", "The states at the Fermi level are averaged over about 0.1 eV.", "The formation energy is relative to hcp Y (ferromagnetic in r²SCAN, unlike the real metal; the moments lower that metal by about 40 meV per Y atom), ferromagnetic fcc Co (lower in r²SCAN than its usual form) and black As (not its usual form).", "Our list of phases has no other structure of this formula, so none was compared.", "r²SCAN puts the magnetic metals Cr, Fe and Co too low in energy beside many of their compounds, so one that has been made can seem unstable, most of all where that element is among its competing phases. In our tests, the formation energies of CoSb, Co₂P, Zr₂Co, HfCo₂, FeGe, FeSi and Cr₃Si lay about 0.1 to 0.2 eV per atom above measured ones, but those of Pt's alloys with Cr or Fe (CrPt₃, FePt, FePt₃ and Fe₃Pt) lay about as far below.", "r²SCAN can give a metal moments that are too large, or that the real one lacks, and can choose the wrong order."], "values": {"formation_energy_eV_per_atom": -0.471, "energy_above_hull_meV_per_atom": 107, "cohesive_energy_eV_per_atom": 4.58, "band_gap_eV": 0.0, "states_at_fermi_level_per_eV_per_atom": 0.62, "unenhanced_sommerfeld_coefficient_mJ_per_K2_per_mol_of_atoms": 1.47, "density_g_per_cm3": 7.94, "volume_Å3_per_atom": 14.17, "magnetic_order": "ferromagnetic", "kind_of_order_is_decided_in_this_method": true, "net_moment_μB_per_formula_unit": 6.01, "dimensions_of_bonding": 3, "is_polar": false, "nearest_neighbours_Å": {"Co–As": 2.39, "Y–As": 2.89}, "neighbours": {"Y": "6 As (2 at 2.89 and 4 at 2.92 Å) and 12 Co (4 at 3.19 and 8 at 3.23 Å) [YAs₆ octahedron, angles 81 to 99°]", "Co": "3 As (1 at 2.39 and 2 at 2.43 Å), 6 Co (1 at 2.47, 4 at 2.58 and 1 at 2.73 Å) and 3 Y (1 at 3.19 and 2 at 3.23 Å) [1 more As at 3.26 Å]", "As": "6 Co (2 at 2.39 and 4 at 2.43 Å) and 3 Y (1 at 2.89 and 2 at 2.92 Å)"}, "shortest_distances_of_other_pairs_Å": {"Y–Y": 3.8}, "lowest_mixture_of_other_formulas": [{"formula": "Co", "share_of_atoms": 0.5}, {"formula": "YAs", "space_group": "Fm-3m", "share_of_atoms": 0.286, "formation_energy_eV_per_atom": -1.816, "structure_is_from": "the Materials Project"}, {"formula": "CoAs2", "space_group": "P2_1/c", "share_of_atoms": 0.214, "formation_energy_eV_per_atom": -0.277, "structure_is_from": "the Materials Project"}], "energy_above_that_mixture_meV_per_atom": 107}, "structure": {"cell": {"a": 7.229, "c": 3.796}, "sites": [["Y", "2a", 0, 0, 0], ["Co", "8i", 0.148, 0.5848, 0], ["As", "4f", 0.2825, 0.2825, 0]], "relaxed_in": "r²SCAN", "before_relaxation": {"source": "a guess, made by putting other elements into another crystal's structure, and relaxing or resizing it with learned potentials", "space_group": "P4_2/mnm", "cell": {"a": 7.259, "c": 3.707}, "sites": [["Y", "2a", 0, 0, 0], ["Co", "8i", 0.1517, 0.5814, 0], ["As", "4f", 0.2823, 0.2823, 0]]}}, "notes_on_the_results": {"notes": ["Through its 6 As, Y shares edges with 2 Y and 12 Co, and corners with 8 Y (Y–As–Y 140°) and 12 Co. Through its 3 As, Co shares edges with 3 Y and 1 Co, and corners with 3 Y and 13 Co (Co–As–Co 65 to 149°).", "The relaxed crystal is itself among the listed phases, one built by analogy with a form of YNi₄As₂."]}, "run_times": {"relaxation_and_ground_state": ["The learned potential PET-OMat, first guess at the structure, which DFT may not use (14 atoms): 9 s on 4 vCPUs (Intel Xeon).", "r²SCAN single point, 10 runs: from 15 s (14 atoms, 160 k-points, light settings) to 91 s (14 atoms, 160 k-points, spin-polarised, light settings) on 4 vCPUs (Intel Xeon), summing to 6.7 min.", "r²SCAN single point, 12 runs (spin-polarised): from 29 s (28 atoms, 96 k-points, light settings) to 95 s (28 atoms, 224 k-points) on 16 vCPUs (Intel Xeon), summing to 9.7 min.", "r²SCAN relaxation, 5 runs (spin-polarised): from 25 s (14 atoms, 192 k-points, 7 steps) to 2.1 min (28 atoms, 90 k-points, 9 steps) on 16 vCPUs (Intel Xeon), summing to 6.0 min.", "r²SCAN single point (28 atoms, 80 k-points, spin-polarised, light settings): 43 s on 16 vCPUs (Intel Xeon).", "r²SCAN single point with band energies (14 atoms, 448 k-points, bands at 138 k-points, spin-polarised): 43 s on 16 vCPUs (Intel Xeon).", "Together these used 5.0 vCPU-hours."]}}